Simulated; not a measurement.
{"formula": "Ge(SeO3)2", "space_group": "P2_1/c", "property": "lattice thermal conductivity", "of": {"temperature_K": 600}, "method": {"name": "the phonons' Boltzmann equation with three-phonon, four-phonon and isotope scattering, and wave-like tunnelling between branches, on forces from r²SCAN", "program": "The DFT code, phono3py 4.13 and FourPhonon 1.3, with our own scripts for the force constants", "known_error": "In our test of r²SCAN near 300 K on 44 crystals that are bonded in three dimensions, it lay typically 13% above single crystals' measured values and 50% above polycrystals', and one in ten was off by a factor of 2."}, "notes": ["The crystal is taken as perfectly ordered, and any mixing of its elements on one kind of site, as in a solid solution, would usually lower the conductivity, and greatly if their masses differ widely.", "The conductivity is a mean over directions, for the perfect lattice as it is at 0 K, whether or not that survives to this temperature.", "The force constants were fitted to the forces in 78 randomly displaced supercells, with Born charges found by perturbation theory with r²SCAN.", "The strongest bonds set the cubic forces' share, which says little of a loosely held atom.", "The carriers' medians are weighted by the heat that each mode carries, and that of the free path needn't be the product of the other two. These medians follow whichever modes still carry the heat, so more scattering can raise them.", "Branches are counted from the lowest at each wavevector.", "The phonons' mesh has 385 wavevectors, and a listed mode's share of the heat is that of all its equivalent wavevectors together. The modes nearest Γ also stand for the longer waves that the mesh misses, so their shares, and those of the lowest frequencies, depend on the mesh.", "Tunnelling between branches is in the conductivity, and is left out of the shares of the heat and of the medians.", "The grains' walls are taken to scatter every phonon. The values by axis within one grain have the bulk crystal's tunnelling.", "An element's sites are numbered in the order in which the structure lists them.", "Wavevectors q are in the reciprocal axes of the conventional cell.", "The remaining notes are on the crystal's structure and ground state.", "The gap in r²SCAN is typically 20 to 30% too narrow, by our tests."], "structure": {"cell": {"a": 5.067, "b": 6.879, "c": 8.83, "beta": 124.1}, "sites": [["Ge", "2a", 0, 0, 0], ["Se", "4e", 0.3106, 0.1727, 0.7964], ["O", "4e", 0.1951, 0.0891, 0.242], ["O", "4e", 0.2882, 0.7128, 0.5872], ["O", "4e", 0.2839, 0.1604, 0.9828]], "relaxed_in": "r²SCAN", "starting_structure": "a calculated one from the Materials Project"}, "values": {"conductivity_W_per_m_K": 4.7, "conductivity_by_axis_W_per_m_K": {"a": 6.5, "b": 3.3, "c": 5.0}, "principal_conductivities_W_per_m_K": [3.3, 4.4, 6.5], "isotopically_pure_conductivity_W_per_m_K": 4.8, "conductivity_in_100_nm_grains_W_per_m_K": 3.6, "conductivity_by_axis_within_one_100_nm_grain_W_per_m_K": {"a": 5.0, "b": 2.4, "c": 3.8}, "frequency_below_which_heat_is_carried_in_100_nm_grains_cm-1": {"50%": 68, "90%": 183}, "percent_of_heat_by_the_lowest_three_branches_in_100_nm_grains": 64, "lattice_thermal_diffusivity_mm2_per_s": 1.8, "isochoric_heat_capacity_MJ_per_m3_K": 2.65, "heat_carriers": {"median_free_path_nm": 26, "median_speed_km_per_s": 2.8, "median_lifetime_ps": 8.3, "percent_of_heat_capacity_that_carries_half_the_heat": 1.1}, "frequency_below_which_heat_is_carried_cm-1": {"50%": 53, "90%": 146}, "percent_of_heat_by_frequency_cm-1": {"0 to 25": 13, "25 to 50": 30, "50 to 75": 24, "75 to 100": 12, "100 to 125": 7, "125 to 150": 4, "150 to 175": 1, "175 to 200": 2, "200 to 225": 1, "225 to 250": 1, "over 250": 5}, "percent_of_heat_by_branch": {"1": 28, "2": 22, "3": 22, "4": 6, "5": 4, "6": 3, "7 to 54": 15}, "modes_that_carry_the_most_heat": [{"branch": 3, "at": "q = (1/11, 0, 0)", "equivalent_wavevectors": 2, "frequency_cm-1": 42, "speed_km_per_s": 5.9, "lifetime_ps": 20, "percent_of_heat": 2.4}, {"branch": 2, "at": "q = (0, 1/7, 0)", "equivalent_wavevectors": 2, "frequency_cm-1": 23, "speed_km_per_s": 3.2, "lifetime_ps": 61, "percent_of_heat": 2.1}, {"branch": 3, "at": "q = (1/11, 0, −1/5)", "equivalent_wavevectors": 2, "frequency_cm-1": 40, "speed_km_per_s": 5.5, "lifetime_ps": 18, "percent_of_heat": 2.0}, {"branch": 3, "at": "q = (1/11, 1/7, −1/5)", "equivalent_wavevectors": 4, "frequency_cm-1": 47, "speed_km_per_s": 4.6, "lifetime_ps": 14, "percent_of_heat": 1.8}, {"branch": 3, "at": "q = (1/11, 1/7, 0)", "equivalent_wavevectors": 4, "frequency_cm-1": 50, "speed_km_per_s": 5.0, "lifetime_ps": 12, "percent_of_heat": 1.7}, {"branch": 1, "at": "q = (1/11, 1/7, 0)", "equivalent_wavevectors": 4, "frequency_cm-1": 20, "speed_km_per_s": 2.6, "lifetime_ps": 43, "percent_of_heat": 1.7}, {"branch": 1, "at": "q = (0, 1/7, 1/5)", "equivalent_wavevectors": 4, "frequency_cm-1": 18, "speed_km_per_s": 2.8, "lifetime_ps": 36, "percent_of_heat": 1.7}, {"branch": 1, "at": "q = (1/11, 1/7, −1/5)", "equivalent_wavevectors": 4, "frequency_cm-1": 21, "speed_km_per_s": 2.5, "lifetime_ps": 39, "percent_of_heat": 1.4}], "heat_capacity_weighted_anharmonic_linewidth_percent_of_frequency": 3.0, "cubic_forces_at_classical_thermal_displacements_percent_of_harmonic": 19, "four_phonon_percent_of_heat_carrying_phonons_scattering": 12, "tunnelling_percent_of_conductivity": 9}, "ground_state": {"method": "r²SCAN", "program": "dft", "energy_above_hull_meV_per_atom": 0, "magnetic_order": "none"}, "notes_on_the_results": {"notes": ["The direction of the lowest principal value lies along b.", "The conductivity would be 13% higher without four-phonon scattering, and unchanged in the relaxation-time approximation.", "Our own correction for the longest sound waves, which phono3py's mesh samples poorly, gives 12% of the conductivity.", "Tunnelling isn't calculated again for the mean values without four-phonon scattering, with one isotope of each element and in grains, but is held at 0.41 W/(m K).", "By the fitted force constants, the lowest optical mode at Γ is 78 cm⁻¹, with 60% of its kinetic energy on Se and 40% on O (19% on O2 and 17% on O1); and the lowest mode of the waves that double the cell, at q = (0, 1/2, 1/2), is 42 cm⁻¹, with 40% of its kinetic energy on Se, 30% on Ge and 30% on O (11% on O3 and 10% on O2).", "A separate calculation of its harmonic spectrum, by frozen waves, found no imaginary mode at its own wavevectors."]}, "run_times": {"this_property": ["Drawing of randomly displaced supercells: 2 s on 4 vCPUs (AMD EPYC).", "r²SCAN single point, 74 runs: from 6 s (72 atoms, 4 k-points) to 22 s (90 atoms, 2×2×2 k-mesh) on 16 vCPUs (AMD EPYC), summing to 17 min.", "r²SCAN single point, 8 runs: from 13 s (54 atoms, 4 k-points) to 30 s (90 atoms, 2 k-points) on 4 vCPUs (AMD EPYC), summing to 2.5 min.", "r²SCAN DFPT permittivity and Born charges with their ground state (18 atoms, 40 k-points, further k-points of its own for the field's response): 12 s on 16 vCPUs (AMD EPYC).", "phono3py and FourPhonon, phonon Boltzmann transport with three-phonon scattering and randomly sampled four-phonon processes, after a fit of force constants to given forces (18 atoms, 385 three-phonon q-points): 3.7 min on 16 vCPUs (AMD EPYC).", "Together these used 5.6 vCPU-hours."]}}